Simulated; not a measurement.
{"formula": "Na2Sc2TiSe6", "space_group": "C2/m", "property": "Bader charges", "method": {"name": "r²SCAN, with Bader's analysis of the density", "program": "our DFT code", "known_error": "In our tests on over 100 crystals, our DFT code's and VASP's mean charges of an element differed by 0.01 e in the median, and by about 0.3 e at most, in perchlorates, where our DFT code's match a calculation with all the electrons."}, "notes": ["A Bader charge is not an oxidation state: in a salt it's usually smaller, and in an alloy it also counts how the atoms share the space.", "Our own script averages the atoms' charges, and gives any maximum of the density on a bond between two like atoms of a non-metal or metalloid to those atoms."], "structure": {"cell": {"a": 6.63, "b": 11.413, "c": 7.344, "beta": 107.79}, "sites": [["Na", "4g", 0, 0.1697, 0], ["Sc", "4h", 0, 0.3326, 0.5], ["Ti", "2c", 0, 0, 0.5], ["Se", "4i", 0.2477, 0, 0.287], ["Se", "8j", 0.2339, 0.1596, 0.7148]], "relaxed_in": "r²SCAN", "starting_structure": "a calculated one from the Alexandria database"}, "values": {"mean_charges_e": {"Na": 0.86, "Sc": 1.8, "Ti": 1.79, "Se": -1.19}, "mean_basin_volumes_Å3": {"Na": 9.6, "Sc": 10.6, "Ti": 9.8, "Se": 35.5}}, "ground_state": {"method": "r²SCAN", "program": "our DFT code", "energy_above_hull_meV_per_atom": 26, "magnetic_order": "none"}, "notes_on_the_results": {"notes": ["The remaining notes are on the crystal's structure and ground state.", "At its size, the gap in r²SCAN is typically 20 to 40% too narrow, by our tests, and can be under half the real one."]}, "run_times": {"this_property": ["Our DFT code, r²SCAN single point with Bader charges (11 atoms, 180 k-points): 62 s on 4 vCPUs (Intel Xeon)."]}}